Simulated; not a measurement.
{"formula": "SrCaZnBi2", "space_group": "Cmc2_1", "property": "Pockels effect", "method": {"name": "r²SCAN perturbation theory for χ⁽²⁾, the Raman tensors and the Born charges, and r²SCAN+rVV10 finite displacements for the vibrations at Γ, in a clamped cell at 0 K and at low optical frequency", "program": "The DFT code, with our own scripts for combining those by Veithen, Gonze and Ghosez's formula", "known_error": "The error of these figures isn't known, since our tests against measurement counted no such run."}, "notes": ["The remaining notes are on the crystal's structure and ground state.", "Without spin–orbit coupling, the gap in r²SCAN+rVV10 of a compound of Pb, Bi or Po can be far wider than the real one, as it is in PbTe and Bi₂Te₃.", "With spin–orbit coupling a gap in r²SCAN+rVV10 is usually too narrow, so it needn't be nearer the real one than the gap without."], "caution": "Some of these results are doubtful; see the notes after them.", "values": {"largest_r_pm_per_V": null, "largest_n3r_pm_per_V": null, "largest_n3r_over_the_permittivity_along_the_field_pm_per_V": null}, "structure": {"cell": {"a": 4.693, "b": 17.901, "c": 7.327}, "sites": [["Sr", "4a", 0, 0.2024, 0], ["Ca", "4a", 0, 0.0142, 0.2841], ["Zn", "4a", 0, 0.4105, 0.124], ["Bi", "4a", 0, 0.1637, 0.5214], ["Bi", "4a", 0, 0.4341, 0.5093]], "relaxed_in": "r²SCAN+rVV10", "starting_structure": "a calculated one, made by putting other elements into a structure from the Materials Project or the Crystallography Open Database and relaxing it with the learned potential PET-OMat"}, "ground_state": {"method": "r²SCAN+rVV10", "program": "dft", "energy_above_hull_meV_per_atom": 0, "magnetic_order": "none"}, "notes_on_the_results": {"notes": ["This run failed a check, so its figures are only in these notes, as calculated, and aren't given as values. In r²SCAN+rVV10 the gap is only 0.27 eV, under our limit of 0.3 eV, below which a response of third order may be far off. In r²SCAN+rVV10 the least direct gap is only 0.37 eV, under our limit of 0.7 eV, below which a response of third order depends strongly on the gap, and may not be converged.", "The electrons' response keeps r²SCAN's own gap, which is about 0.3 eV on its k-mesh, though a mesh can miss the band edges. The cell is clamped, as above its acoustic resonances, so the part that a piezoelectric strain adds is left out.", "r in pm/V, with its electrons' and its ions' parts in brackets, and x, y and z along a, b and c: r₅₁ = −12.9 (−12.0, −0.91), r₁₃ = −12.3 (−12.2, −0.06), r₃₃ = −6.32 (−12.1, +5.81), r₂₃ = −3.71 (−4.94, +1.23), r₄₂ = −3.40 (−4.52, +1.11), and symmetry gives the rest.", "The largest coefficient for any polarisation of the light and direction of the field is 16.1 pm/V, for light polarised at θ = 50° from z and φ = 0° from x, and a field at θ = 52° from z and φ = 0° from x. The clamped permittivity along that field is 21.4.", "Of that coefficient, taken as positive, the electrons give +16.8 pm/V and the ions −0.74. The ions' largest parts come from the vibrations at 60 cm⁻¹ (+1.36 pm/V, with its kinetic energy 56% on Bi and 32% on Sr), 128 cm⁻¹ (−0.74 pm/V, with 31% on Zn, 31% on Ca, 26% on Sr and 11% on Bi) and 142 cm⁻¹ (+0.69 pm/V, with 63% on Zn and 27% on Bi).", "The electrons' refractive index n at low frequency is 3.747 for light polarised along a, 3.623 along b and 3.789 along c. A field E changes the refractive index n by −n³rE/2.", "The product n³r reaches 857 pm/V, for about the same light and field as r.", "The ratio of n³r to the clamped permittivity along the field reaches 40.9 pm/V, for light polarised at θ = 48° from z and φ = 0° from x, and a field at θ = 63° from z and φ = 0° from x. There n is 3.766, the clamped permittivity is 20.6, and r is 15.8 pm/V, of which the electrons give +16.1 pm/V and the ions −0.36. The ions' largest parts come from the vibrations at 60 cm⁻¹ (+1.05 pm/V, with its kinetic energy 56% on Bi and 32% on Sr) and 142 cm⁻¹ (+0.79 pm/V, with 63% on Zn and 27% on Bi).", "Spin–orbit coupling, which this response leaves out, closes the crystal's calculated gap, and if it closes the real one these values don't hold."]}, "run_times": {"this_property": ["r²SCAN DFPT Raman tensors and χ⁽²⁾ with their ground state (10 atoms, 36 k-points, 288-point k-mesh for the density and further k-points of its own for the field's response): 37 min on 16 vCPUs (AMD EPYC).", "r²SCAN+rVV10 finite-difference Γ-point phonons with their ground state (10 atoms, 160 k-points): 3.0 min on 16 vCPUs (AMD EPYC).", "r²SCAN DFPT permittivity and Born charges with their ground state (10 atoms, 160 k-points, further k-points of its own for the field's response): 88 s on 16 vCPUs (AMD EPYC).", "Together these used 11 vCPU-hours."]}}